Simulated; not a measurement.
{"formula": "Hg2GeSe4", "space_group": "I-4", "property": "Seebeck coefficient against doping and temperature", "of": {"carriers": "electrons"}, "method": {"name": "Boltzmann equation at a constant relaxation time, on HSE06's bands with spin–orbit coupling, as our own script fitted them to its levels and r²SCAN's", "program": "The DFT code and BoltzTraP2 26.3.1", "known_error": "In our tests on 16 doped crystals with gaps under 1 eV in r²SCAN, it missed 66 measured coefficients by 20 μV/K in the median, and nine in ten by under 70."}, "notes": ["BoltzTraP2 interpolated the bands from 158 k-points that symmetry leaves distinct, and misses further points near the edges by about 3 meV.", "Each mass is that of one parabolic band with as many electrons and the same conductivity or Seebeck coefficient.", "The values without an axis are for grains of all orientations side by side.", "While one sign of carrier conducts, the coefficient depends on how the relaxation time changes with energy, and not on its length. The second set of values has scattering in proportion to the density of states, which in doped crystals missed measurements by more, nearly always falling short, and sometimes had the wrong sign.", "The highest power factor is sought among the dopings of 10¹⁷ to 10²¹ per cm³ that give the coefficient the carriers' own sign, and leave the Fermi level within 0.5 eV of the gap.", "Doping only moves the Fermi level in the static crystal's bands, which is crude at 10²¹ per cm³. Phonon drag and polarons are left out, and whether the crystal can be so doped or so heated isn't calculated.", "The remaining notes are on the crystal's structure and ground state.", "Without spin–orbit coupling, a narrow gap in r²SCAN+rVV10 of a compound of Sb, Te, Hg or Tl can be too wide as well as too narrow.", "With spin–orbit coupling a gap in r²SCAN+rVV10 is usually too narrow, so it needn't be nearer the real one than the gap without."], "caution": "Some of these results are doubtful; see the notes after them.", "structure": {"cell": {"a": 5.723, "c": 11.285}, "sites": [["Hg", "2a", 0, 0, 0], ["Hg", "2c", 0, 0.5, 0.25], ["Ge", "2b", 0, 0, 0.5], ["Se", "8g", 0.1909, 0.2611, 0.632]], "relaxed_in": "r²SCAN+rVV10", "starting_structure": "a measured one from the Crystallography Open Database"}, "values": {"net_doping_per_cm3": [1e+18, 1e+19, 1e+20, 1e+21], "seebeck_coefficient_microvolt_per_K": {"300 K": [-222, -76, -22, null], "600 K": [-312, -138, -45, null], "900 K": [-370, -187, -71, null]}, "seebeck_coefficient_with_scattering_by_density_of_states_microvolt_per_K": {"300 K": [-171, -40, -2, null], "600 K": [-253, -85, -6, null], "900 K": [-305, -124, -11, null]}, "seebeck_coefficient_by_axis_microvolt_per_K": {"a": {"300 K": [-222, -76, -22, null], "600 K": [-312, -138, -46, null], "900 K": [-370, -187, -72, null]}, "c": {"300 K": [-221, -75, -22, null], "600 K": [-311, -138, -44, null], "900 K": [-369, -186, -70, null]}}, "conductivity_over_relaxation_time_1e18_per_ohm_m_s": {"300 K": [0.23, 2.0, 13, null], "600 K": [0.21, 1.9, 12, null], "900 K": [0.19, 1.7, 12, null]}, "conductivity_over_relaxation_time_by_axis_1e18_per_ohm_m_s": {"a": {"300 K": [0.24, 2.1, 13, null], "600 K": [0.21, 2.0, 13, null], "900 K": [0.19, 1.8, 13, null]}, "c": {"300 K": [0.21, 1.8, 11, null], "600 K": [0.19, 1.7, 11, null], "900 K": [0.17, 1.6, 11, null]}}, "undoped_seebeck_coefficient_microvolt_per_K": {"600 K": -696, "900 K": -462}, "undoped_seebeck_coefficient_with_scattering_by_density_of_states_microvolt_per_K": {"600 K": -959, "900 K": -635}, "undoped_seebeck_coefficient_by_axis_microvolt_per_K": {"a": {"600 K": -700, "900 K": -466}, "c": {"600 K": -684, "900 K": -453}}, "undoped_conductivity_over_relaxation_time_1e18_per_ohm_m_s": {"600 K": 4.9e-05, "900 K": 0.0041}, "undoped_conductivity_over_relaxation_time_by_axis_1e18_per_ohm_m_s": {"a": {"600 K": 5.1e-05, "900 K": 0.0043}, "c": {"600 K": 4.5e-05, "900 K": 0.0037}}, "undoped_carriers_of_each_sign_per_cm3": {"600 K": 200000000000000.0, "900 K": 1.9e+16}, "fermi_level_above_the_conduction_band_bottom_eV": {"300 K": [0.01, 0.13, 0.48, null], "600 K": [-0.05, 0.11, 0.47, null], "900 K": [-0.14, 0.07, 0.45, null]}, "conductivity_mass_in_electron_masses": {"300 K": [0.12, 0.14, 0.22, null], "600 K": [0.14, 0.15, 0.23, null], "900 K": [0.15, 0.16, 0.23, null]}, "seebeck_mass_in_electron_masses": {"300 K": [0.12, 0.12, 0.16, null], "600 K": [0.12, 0.13, 0.16, null], "900 K": [0.13, 0.13, 0.18, null]}, "highest_power_factor_over_relaxation_time_1e10_W_per_m_K2_s": {"300 K": 1.3, "600 K": 3.6, "900 K": 6.5}, "doping_at_that_power_factor_per_cm3": {"300 K": 3e+18, "600 K": 1e+19, "900 K": 2e+19}, "seebeck_coefficient_at_that_power_factor_microvolt_per_K": {"300 K": -136, "600 K": -134, "900 K": -130}, "gap_of_these_bands_eV": 1.14}, "ground_state": {"method": "r²SCAN+rVV10", "program": "dft", "energy_above_hull_meV_per_atom": 0, "magnetic_order": "none"}, "notes_on_the_results": {"notes": ["The bands are r²SCAN's, corrected by a fit to HSE06's own levels at 41 k-points. Near the edges the fit misses a point that is left out of it by about 4 meV, on average.", "The bands have a gap of 1.14 eV, against a gap of 0.69 eV in r²SCAN with spin–orbit coupling.", "Within 0.3 eV of their bottom, the conduction bands have minima at Γ (one valley).", "The undoped values hang on the gap, and the coefficient above all on the assumption that electrons and holes have the same relaxation time. At 600 and 900 K they hold only for a perfect crystal, since a real one's defects can outnumber so few carriers. At 600 K the coefficient can be tens of μV/K off, since the sums count no state over 18 kT from the Fermi level. At 300 K the gap is too wide for the sums to give them.", "A null Seebeck coefficient at one doping is where the Fermi level would lie over 0.5 eV beyond the gap, which wasn't calculated.", "The remaining notes are on the crystal's structure and ground state.", "An estimate puts this formula's other structure higher. It rests on a stored DFT result in the DFT code's r²SCAN, shifted by a fit to the scale of the DFT code's r²SCAN+rVV10. Only the shift depends on a structure that a learned potential relaxed."]}, "run_times": {"this_property": ["r²SCAN single point, 2 runs (7 atoms): 8 s (4×4×4 k-mesh) and 15 s (200 k-points) on 4 vCPUs (AMD EPYC).", "r²SCAN single point with band energies, 2 runs (7 atoms, 128 k-points): 15 s (bands at 3 k-points) and 27 s (bands at 97 k-points) on 4 vCPUs (AMD EPYC).", "r²SCAN+SOC single point with band energies, 7 runs (7 atoms, 5×5×5 k-mesh): from 9 s (bands at 21 k-points) to 95 s (bands at 89 k-points) on 16 vCPUs, summing to 3.6 min.", "Gaussian-process model of a hybrid's correction to the bands, 3 runs: 1 s each on 4 vCPUs (AMD EPYC), summing to 3 s.", "HSE06+SOC single point with band energies, 2 runs (7 atoms, 16 k-points, light settings): 1.9 min (bands at 20 k-points) and 3.0 min (bands at 16 k-points) on 16 vCPUs (Intel Xeon).", "BoltzTraP2, band interpolation and Boltzmann transport (7 atoms, 10 bands, 158 irreducible k-points): 8 s on 4 vCPUs (AMD EPYC).", "BoltzTraP2, band interpolation and search for valleys (7 atoms, 10 bands, 158 irreducible k-points): 7 s on 4 vCPUs (AMD EPYC).", "Together these used 2.4 vCPU-hours."]}}